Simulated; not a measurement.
{"formula": "AgCuZnF6", "space_group": "P-31c", "property": "band gap", "method": {"name": "HSE06, without phonons or spin–orbit coupling", "program": "dft", "known_error": "In our tests on 44 magnetic insulators of 3d metals, HSE06 missed the measured gap, mostly an edge of absorption, by 0.7 eV on average, and was usually too wide."}, "notes": ["HSE06's band edges were sought on its k-mesh, at points where the ground state's bands lie at or near their edges, and where its own levels pointed to a narrower gap. So a place that symmetry doesn't fix is usually taken from those bands, and is only rough.", "HSE06 can hold up moments and open a false gap in a compound of more than divalent copper that is really a metal.", "Coordinates of k are in the reciprocal axes of the conventional cell.", "The remaining notes are on the crystal's structure and ground state.", "r²SCAN can choose the wrong magnetic order, or give one to a crystal that really has none."], "values": {"band_gap_eV": 1.22, "gap_type": "direct", "valence_top_at": "near k = (0.34, 0.32, 0.24)", "conduction_bottom_at": "near k = (0.34, 0.32, 0.24)", "least_direct_gap_eV": 1.22}, "structure": {"cell": {"a": 5.212, "c": 9.855}, "sites": [["Ag", "2b", 0, 0, 0], ["Cu", "2c", "1/3", "2/3", 0.25], ["Zn", "2d", "2/3", "1/3", 0.25], ["F", "12i", 0.0158, 0.3693, 0.1423]], "relaxed_in": "r²SCAN", "starting_structure": "a calculated one from the Alexandria database"}, "ground_state": {"method": "r²SCAN", "program": "dft", "energy_above_hull_meV_per_atom": 17, "band_gap_eV": 0.43, "magnetic_order": "antiferromagnetic"}, "run_times": {"this_property": ["HSE06 single point with band energies (18 atoms, 48 k-points, bands at 6 k-points, spin-polarised): 2.1 min on 16 vCPUs (AMD EPYC)."]}}